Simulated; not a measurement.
{"formula": "La2FeN3", "space_group": "Immm", "property": "electric field gradients and quadrupole couplings", "method": {"name": "r²SCAN", "program": "dft", "known_error": "In our tests on 74 crystals, none a known magnet or with a U, 83 quadrupole couplings lay typically 10% from the measured ones, but small ones can be far off, and in four salts with nearly degenerate d orbitals Fe's Mössbauer splittings were mostly 1.6 to 3 times too large."}, "notes": ["The gradients are for atoms at rest. Vzz is the tensor's principal value of largest size. A coupling is the size of eQVzz/h, for the isotope's tabulated quadrupole moment Q (Stone, IAEA, INDC(NDS)-0833, 2021). A site's number counts its element's sites in the structure's order.", "The gradients are those of the magnetic state, whose order, uneven filling of the orbitals or slight distortion can give a site a gradient or an asymmetry that the structure's symmetry forbids. Where it makes a site's atoms differ, the largest is given. An NQR line leaves out the hyperfine field of that order, which would split it.", "The remaining notes are on the crystal's structure and ground state.", "r²SCAN can choose the wrong magnetic order, or give one to a crystal that really has none."], "caution": "Some of these results are doubtful; see the notes after them.", "structure": {"cell": {"a": 3.696, "b": 3.811, "c": 12.719}, "sites": [["La", "4i", 0, 0, 0.3531], ["Fe", "2a", 0, 0, 0], ["N", "2d", 0.5, 0, 0.5], ["N", "4i", 0, 0, 0.1555]], "relaxed_in": "r²SCAN", "starting_structure": "a calculated one, made by putting other elements into a structure from the Materials Project or the Crystallography Open Database and relaxing it with the learned potential PET-OMat"}, "values": {"sites": {"La": {"Vzz_1e21_V_per_m2": -6.15, "asymmetry": 0.11, "isotope": "139La", "quadrupole_coupling_size_MHz": 30.6, "highest_NQR_line_MHz": 6.56}, "Fe": {"Vzz_1e21_V_per_m2": -1.86, "asymmetry": 0.93}, "N1": {"Vzz_1e21_V_per_m2": -3.38, "asymmetry": 0.59, "Vzz_axis": "along c", "isotope": "14N", "quadrupole_coupling_size_MHz": 1.67, "highest_NQR_line_MHz": 1.5}, "N2": {"Vzz_1e21_V_per_m2": 2.06, "asymmetry": 0.96, "Vzz_axis": "along c (towards a neighbouring Fe)", "isotope": "14N", "quadrupole_coupling_size_MHz": 1.02, "highest_NQR_line_MHz": 1.01}}}, "ground_state": {"method": "r²SCAN", "program": "dft", "energy_above_hull_meV_per_atom": 0, "magnetic_order": "antiferromagnetic"}, "notes_on_the_results": {"notes": ["By Löwdin's projections, N1's p orbital along the axis of Vzz holds 1.44 electrons, and the two across it 1.38 each on average; N2's p orbital along the axis of Vzz holds 1.34 electrons, and the two across it 1.42 each on average. These counts move charge from anions to cations, so they compare only between sites with like neighbours, and to about 0.03 electron. In our tests an imbalance of under 0.2 electron followed the gradient poorly.", "Where the asymmetry is near 1, Vzz's sign and axis say little.", "The remaining notes are on the crystal's structure and ground state.", "Without a U, the gap in r²SCAN of a compound with moments on an open d shell can be several times too narrow."]}, "run_times": {"this_property": ["r²SCAN single point with electric field gradients (12 atoms, 200 k-points, spin-polarised): 14 s on 16 vCPUs (AMD EPYC).", "r²SCAN single point (12 atoms, 200 k-points, spin-polarised): 14 s on 16 vCPUs (AMD EPYC).", "Together these used 7.5 vCPU-minutes."]}}